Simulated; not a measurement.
{"formula": "Sr2YSbO6", "space_group": "P2_1/c", "property": "Seebeck coefficient against doping and temperature", "of": {"carriers": "holes"}, "method": {"name": "Boltzmann equation at a constant relaxation time, on r²SCAN's bands with spin–orbit coupling", "program": "The DFT code and BoltzTraP2 26.3.1", "known_error": "In our only tests with gaps over 1 eV in r²SCAN, on three oxides and TiCoSb, whose gaps reach 2.2 eV, it fell short of all 14 measured coefficients, typically by a third. Our checks add no k-points between the lines that a note describes, so a value can occasionally be off by several times what they show, above all where many bands cross near an edge, as in a supercell."}, "notes": ["Each mass is that of one parabolic band with as many holes and the same conductivity or Seebeck coefficient.", "The values without an axis are for grains of all orientations side by side. In so low a symmetry the axes are the conductivity's principal ones, which are found anew at each doping and temperature.", "While one sign of carrier conducts, the coefficient depends on how the relaxation time changes with energy, and not on its length. The second set of values has scattering in proportion to the density of states, which in doped crystals missed measurements by more, nearly always falling short, and sometimes had the wrong sign.", "Doping only moves the Fermi level in the static crystal's bands, which is crude at 10²¹ per cm³. Phonon drag and polarons are left out, and whether the crystal can be so doped or so heated isn't calculated.", "The remaining notes are on the crystal's structure and ground state.", "The gap in r²SCAN is typically 20 to 30% too narrow, by our tests."], "caution": "Some of these results are doubtful; see the notes after them.", "values": {"net_doping_per_cm3": [1e+18, 1e+19, 1e+20, 1e+21], "seebeck_coefficient_microvolt_per_K": {"300 K": [809, 611, 413, 217], "600 K": [871, 673, 475, 277], "900 K": [915, 717, 519, 321]}, "seebeck_coefficient_with_scattering_by_density_of_states_microvolt_per_K": {"300 K": [765, 567, 370, 184], "600 K": [867, 669, 471, 278], "900 K": [926, 728, 530, 334]}, "seebeck_coefficient_by_axis_microvolt_per_K": {"best conducting": {"300 K": [804, 606, 408, 211], "600 K": [888, 690, 491, 293], "900 K": [925, 726, 528, 330]}, "second": {"300 K": [799, 601, 403, 234], "600 K": [857, 659, 460, 262], "900 K": [904, 705, 507, 310]}, "third": {"300 K": [825, 627, 429, 208], "600 K": [868, 669, 471, 274], "900 K": [916, 717, 519, 322]}}, "conductivity_over_relaxation_time_1e18_per_ohm_m_s": {"300 K": [0.0037, 0.037, 0.37, 3.4], "600 K": [0.0026, 0.026, 0.26, 2.5], "900 K": [0.0023, 0.023, 0.23, 2.2]}, "conductivity_over_relaxation_time_by_axis_1e18_per_ohm_m_s": {"best conducting": {"300 K": [0.0041, 0.041, 0.41, 3.8], "600 K": [0.0028, 0.028, 0.28, 2.7], "900 K": [0.0026, 0.026, 0.26, 2.6]}, "second": {"300 K": [0.0035, 0.035, 0.35, 3.3], "600 K": [0.0027, 0.027, 0.27, 2.6], "900 K": [0.0022, 0.022, 0.22, 2.1]}, "third": {"300 K": [0.0034, 0.034, 0.34, 3.2], "600 K": [0.0023, 0.023, 0.23, 2.2], "900 K": [0.002, 0.02, 0.2, 2.0]}}, "fermi_level_below_the_valence_band_top_eV": {"300 K": [-0.19, -0.13, -0.07, 0.0], "600 K": [-0.43, -0.31, -0.19, -0.06], "900 K": [-0.68, -0.5, -0.32, -0.14]}, "conductivity_mass_in_electron_masses": {"300 K": [7.6, 7.6, 7.7, 8.2], "600 K": [11, 11, 11, 11], "900 K": [12, 12, 12, 13]}, "seebeck_mass_in_electron_masses": {"300 K": [12, 12, 12, 11], "600 K": [9.3, 9.3, 9.3, 9.1], "900 K": [8.7, 8.7, 8.7, 8.7]}, "highest_power_factor_over_relaxation_time_1e10_W_per_m_K2_s": {"300 K": 16, "600 K": 19, "900 K": 23}, "doping_at_that_power_factor_per_cm3": {"300 K": 1e+21, "600 K": 1e+21, "900 K": 1e+21}, "seebeck_coefficient_at_that_power_factor_microvolt_per_K": {"300 K": 217, "600 K": 277, "900 K": 321}, "gap_of_these_bands_eV": 4.79}, "structure": {"cell": {"a": 5.814, "b": 5.865, "c": 10.07, "beta": 125.03}, "sites": [["Sr", "4e", 0.2583, 0.0328, 0.7505], ["Y", "2a", 0, 0, 0], ["Sb", "2d", 0.5, 0, 0.5], ["O", "4e", 0.1893, 0.0201, 0.2651], ["O", "4e", 0.2683, 0.7008, 0.039], ["O", "4e", 0.3438, 0.228, 0.0414]], "relaxed_in": "r²SCAN", "starting_structure": "a calculated one from the Materials Project"}, "ground_state": {"method": "r²SCAN", "program": "dft", "energy_above_hull_meV_per_atom": 0, "magnetic_order": "none"}, "notes_on_the_results": {"notes": ["The holes are so heavy that they may hop rather than move in bands, which the calculation assumes.", "The bands have a gap of 4.79 eV, against a gap of 4.79 eV without spin–orbit coupling.", "Within 0.3 eV of their top, the valence bands have maxima at the zone-boundary point k = (0.5, 0.5, −0.5) (one valley, shared by 2 bands), at the zone-boundary point k = (0, 0, 0.5) (one valley, shared by 2 bands, 0.03 eV lower), at the zone-boundary point k = (0.5, 0, 0) (one valley, 0.03 eV lower), at the zone-boundary point k = (0, 0.5, 0.5) (one valley, 0.05 eV lower) and further off at other points. Here k is in the reciprocal axes of the conventional cell. Valleys with a barrier of under 15 meV between them count as one. Where two bands cross, the interpolation can make the crossing look like a valley.", "The sums count the calculated bands' states within 1.2 eV of the band edges, with BoltzTraP2's limit on the Fermi function's argument (fd._FD_XMAX) set to 60. For the second set, our script finds the mean squared velocity at each energy in bins of 0.005 meV, on up to eight randomly shifted k-meshes.", "BoltzTraP2 interpolated the bands from 643 k-points that symmetry leaves distinct, and misses further points near the edges by about 1 meV. The crystal's lattice planes lie up to 8.2 Å apart, so each k-point near a band edge was put on a line of 12 across the zone, at right angles to those planes. As a check, the sums were repeated with lines of half as many, and with a Fourier series that is smoother from one line to the next, each time with other random shifts. That changes the given tables of Seebeck coefficients and conductivities by 4% or less, with a coefficient's size taken as at least 86 μV/K and at most 500.", "The highest power factor is sought among the dopings of 10¹⁷ to 10²¹ per cm³ that give the coefficient the carriers' own sign, and leave the Fermi level within 0.5 eV of the gap. At 300, 600 and 900 K it is still rising at one of those limits.", "The remaining notes are on the crystal's structure and ground state.", "Learned potentials relaxed some other structures of this formula and put them higher, and DFT didn't calculate them, so one may still be lower."]}, "run_times": {"this_property": ["r²SCAN+SOC single point with band energies, 5 runs (20 atoms, 36 k-points): from 33 s (bands at 46 k-points) to 3.7 min (bands at 212 k-points) on 16 vCPUs, summing to 7.5 min.", "BoltzTraP2, band interpolation and Boltzmann transport, 3 runs (20 atoms, 19 bands): from 37 s (403 irreducible k-points) to 44 s (643 irreducible k-points) on 4 vCPUs (AMD EPYC), summing to 2.0 min.", "BoltzTraP2, band interpolation and search for valleys (20 atoms, 19 bands, 224 irreducible k-points): 3 s on 4 vCPUs (AMD EPYC).", "Together these used 2.1 vCPU-hours."]}}